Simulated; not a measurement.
{"formula": "Tl3Nd2PmSe6", "space_group": "C2/m", "property": "effective masses", "method": {"name": "r²SCAN+rVV10 without spin–orbit coupling or phonons, as the bare bands' conductivity masses, averaged over each edge's carriers at 300 K", "program": "Our DFT code and BoltzTraP2 26.3.1", "known_error": "We have no test with 4f electrons in the core, and in our tests against HSE06 with spin–orbit coupling, r²SCAN's mean masses were 8% off for the electrons of 12 semiconductors and 13% off for the holes of nine, which were mostly too light."}, "notes": ["A carrier's mass is the harmonic mean over directions.", "The distance to the next band is the least at one k-point, among the states within 0.1 eV of the edge.", "Spin–orbit coupling on its heavy atoms can change the masses markedly.", "Real 4f levels, which are left out, can lie within the gap, and then take the place of a band edge.", "Coordinates of k are in the reciprocal axes of the conventional cell.", "The remaining notes are on the crystal's structure and ground state.", "Nd and Pm are calculated as trivalent, with their 4f electrons held in the core, so those moments and levels are left out. Their PAW files are pslibrary's, regenerated with an added f projector that was set by agreement with VASP.", "The gap in r²SCAN+rVV10 is typically 20 to 30% too narrow, by our tests.", "The ground state's values with spin–orbit coupling are our DFT code's without it, plus the changes that VASP finds in r²SCAN, since our DFT code can't add it with our PAW files that hold 4f electrons in the core."], "values": {"electron_mass_mₑ": 0.71, "electron_masses_by_direction_mₑ": {"along a": 0.5, "along b": 0.5, "normal to the ab plane": 4.5}, "electron_density_of_states_mass_mₑ": 2.4, "effective_density_of_conduction_states_at_300_K_per_cm3": 9.6e+19, "conduction_bottom_at": "zone-boundary point k = (0.5, 0.5, −0.5)", "distance_to_the_next_conduction_band_eV": 0.25, "hole_mass_mₑ": 0.29, "hole_masses_by_direction_mₑ": {"normal to the ab plane": 0.19, "along b": 0.38, "along a": 0.38}, "hole_density_of_states_mass_mₑ": 0.29, "effective_density_of_valence_states_at_300_K_per_cm3": 3.9e+18, "valence_top_at": "zone-boundary point k = (0, 0, 0.5)", "distance_to_the_next_valence_band_eV": 1.03}, "structure": {"cell": {"a": 7.39, "b": 12.8, "c": 8.055, "beta": 107.81}, "sites": [["Tl", "2a", 0, 0, 0], ["Tl", "4g", 0, 0.333, 0], ["Nd", "4h", 0, 0.1666, 0.5], ["Pm", "2d", 0, 0.5, 0.5], ["Se", "4i", 0.2396, 0, 0.7134], ["Se", "8j", 0.2368, 0.3342, 0.7129]], "relaxed_in": "r²SCAN+rVV10", "starting_structure": "a calculated one from the Alexandria database"}, "ground_state": {"method": "r²SCAN+rVV10", "program": "our DFT code", "energy_above_hull_meV_per_atom": 0, "magnetic_order_without_4f_moments": "none"}, "run_times": {"this_property": ["Our DFT code, r²SCAN+rVV10 single point with band energies, 6 runs (12 atoms, 3×3×3 k-mesh): from 8 s (bands at 55 k-points) to 44 s (bands at 320 k-points) on 16 vCPUs (Intel Xeon), summing to 2.7 min.", "BoltzTraP2, band interpolation and Boltzmann transport (12 atoms, 4 bands, 723 irreducible k-points): 26 s on 4 vCPUs (Intel Xeon).", "Together these used 45 vCPU-minutes."]}}